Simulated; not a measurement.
{"formula": "NaTlRuCl6", "space_group": "C2", "property": "orbital make-up of the electronic states", "method": {"name": "r²SCAN+rVV10, with Löwdin's projections of the states", "program": "our DFT code", "known_error": "In our tests on 61 crystals, our DFT code and VASP agreed within 0.05 eV on a centre and 1 point on a share nine times in ten, but another choice of orbitals often changes a share by 10 to 60% of itself, and typically moves a centre by 0.1 eV, or by 0.3 for an early metal's d and 0.7 for a metal's p."}, "notes": ["Our DFT code projects the states on free atoms' orbitals, made orthogonal by Löwdin's method, and our own script averages over energy, so counts and shares are approximate.", "A shell's centre is the mean energy of the middle 80% of its filled states, over all its element's atoms, and its marks are the means around their 10% and 90% points. Its count includes its share of the bonds, so a formally empty shell has one too.", "Energies are from the valence-band top, and states are counted down to −12 eV, or −17 for Tl 6s, Tl 6p and Cl 3p. A shell may have gaps between its marks, so its centre is a mean and needn't be a level. Weight in a distant band can pull a mark far out, and the centre too.", "The shares of the highest filled and the lowest empty state are means over any states that are degenerate with them. Those within 0.3 eV can differ, since a flatter band nearby can outweigh that state.", "The rest of the states lies in shells that aren't named, such as most elements' outer s, or in no orbital, as between the atoms. Most metals' empty p shells aren't projected on, so their neighbours' counts and shares take in part of that weight.", "These states are calculated without spin–orbit coupling, which would split Tl 6p.", "The remaining notes are on the crystal's structure and ground state.", "Without a U, the gap in r²SCAN+rVV10 of a compound with moments on an open d shell can be several times too narrow.", "The magnetic orders were compared without spin–orbit coupling, which is strong on Ru, and can change which is lowest.", "r²SCAN+rVV10 can choose the wrong magnetic order, or give one to a crystal that really has none."], "caution": "The crystal's structure or ground state is in some doubt; see the notes after the results.", "values": {"filled_shells": {"Tl 6s": {"electrons_per_atom": 1.9, "centre_eV": -3.5, "lower_mark_eV": -5.6, "upper_mark_eV": -0.9}, "Tl 6p": {"electrons_per_atom": 0.8, "centre_eV": null, "lower_mark_eV": null, "upper_mark_eV": -1.6}, "Ru 4d": {"electrons_per_atom": 6.3, "centre_eV": -3.37, "lower_mark_eV": -5.1, "upper_mark_eV": -0.4}, "Cl 3p": {"electrons_per_atom": 5.4, "centre_eV": -2.75, "lower_mark_eV": -4.9, "upper_mark_eV": -1.3}}, "shares_within_0.3_eV_of_the_valence_band_top_percent": {"Ru 4d": 59, "Cl 3p": 35, "Tl 6s": 3, "Tl 6p": 2, "the rest": 2}, "shares_within_0.3_eV_of_the_conduction_band_bottom_percent": {"Ru 4d": 67, "Cl 3p": 29, "Tl 6p": 1, "Tl 6s": 1, "the rest": 2}, "shares_of_the_highest_filled_state_percent": {"Ru 4d": 57, "Cl 3p": 37, "Tl 6s": 4, "Tl 6p": 1, "the rest": 2}, "shares_of_the_lowest_empty_state_percent": {"Ru 4d": 70, "Cl 3p": 26, "Tl 6p": 2, "the rest": 2}}, "structure": {"cell": {"a": 14.111, "b": 10.64, "c": 7.061, "beta": 115.31}, "sites": [["Na", "4c", 0.2303, 0, 0.1631], ["Tl", "2a", 0, 0.356, 0], ["Tl", "2b", 0, 0.7334, 0.5], ["Ru", "4c", 0.2402, 0.6348, 0.2906], ["Cl", "4c", 0.1193, 0.5963, 0.938], ["Cl", "4c", 0.1376, 0.5106, 0.409], ["Cl", "4c", 0.1392, 0.8081, 0.2804], ["Cl", "4c", 0.1429, 0.1633, 0.3614], ["Cl", "4c", 0.1603, 0.2636, 0.8244], ["Cl", "4c", 0.1648, 0.9619, 0.7349]], "relaxed_in": "r²SCAN+rVV10", "starting_structure": "a calculated one from the Alexandria database"}, "ground_state": {"method": "r²SCAN+rVV10", "program": "our DFT code", "energy_above_hull_meV_per_atom": 60, "magnetic_order": "antiferromagnetic"}, "notes_on_the_results": {"notes": ["Part of Tl 6p lies far down, among the s bands, which pull its lower mark down to −15.3 eV, and can pull its centre too, which comes out at −6.17 eV, so neither is given as a value.", "The remaining notes are on the crystal's structure and ground state.", "The crystal's relaxation began in space group P312 with 9 atoms in the primitive cell, and didn't keep that symmetry.", "The ground state's band edges weren't searched for again with spin–orbit coupling, so its gap with that may be too wide."]}, "run_times": {"this_property": ["Our DFT code, r²SCAN+rVV10 single point with density of states (36 atoms, 4×4×4 k-mesh, 7×7×7 k-mesh for the density of states, spin-polarised): 15 min on 16 vCPUs (Intel Xeon)."]}}